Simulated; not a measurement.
{"series": "Responses to fields and strains: Wurtzites with 4 P on anion sites, in a cell of 48 formula units, stress-free", "what_changes": "the host", "about": "These values are gathered from the members' own records, and the series may have further members that aren't given here. A pair of members is compared in the methods that have both. The methods disagree on it if two put it in opposite orders, each by more than any stated margin, and it's otherwise too close to tell if one is within that margin. Signs are counted likewise. A percentage is null where the mean size is within the margin. Agreement between methods doesn't show that they're right.", "quantities": [{"quantity": "the wurtzite phase's static permittivity along c", "methods_and_checks": [{"for": ["AlN", "Al0.75Sc0.25N", "Al0.67Sc0.33N"], "about": "DFT, for one domain at 0 K, from structures that the learned potential PET-MAD proposed. Each functional has its own relaxations. Against measurements, the static permittivity of stress-free cells in r²SCAN+rVV10 had errors of −35 to +15% (9 values) in AlN and its alloys."}, {"for": ["GaN"], "about": "DFT, for one domain at 0 K, from structures that the learned potential PET-MAD proposed. Each functional has its own relaxations. Against measurements, the static permittivity of stress-free cells in r²SCAN+rVV10 had errors of +0 to +1% (2 values) in GaN."}], "members": [{"member": "AlN", "r²SCAN+rVV10": 10.6, "r²SCAN": 10.62, "PBEsol": 11.45, "LDA": 11.19, "HSE06": 10.53}, {"member": "GaN", "r²SCAN+rVV10": 11.4, "r²SCAN": 11.48, "PBEsol": 12.23, "LDA": 11.74, "HSE06": 11.09}, {"member": "Al0.75Sc0.25N", "r²SCAN+rVV10": 14.06, "r²SCAN": 14.11, "PBEsol": 15.46, "LDA": 15.27, "HSE06": 13.82}, {"member": "Al0.67Sc0.33N", "r²SCAN+rVV10": 13.91, "r²SCAN": 14.0, "PBEsol": 15.06, "LDA": 14.81, "HSE06": 13.64}], "agreement": {"margin": 0.05, "all methods": {"on_each_member's_sign": {"agree": 4, "disagree": 0}, "on_each_pair's_order": {"agree": 6, "disagree": 0}}, "r²SCAN against r²SCAN+rVV10": {"on_each_member's_sign": {"agree": 4, "disagree": 0}, "on_each_pair's_order": {"agree": 6, "disagree": 0}, "mean_difference": 0.06, "mean_absolute_difference_as_percent_of_the_mean_size": 0.5, "mean_absolute_difference_in_changes_between_members_as_percent_of_their_mean_size": 1.9}, "PBEsol against r²SCAN+rVV10": {"on_each_member's_sign": {"agree": 4, "disagree": 0}, "on_each_pair's_order": {"agree": 6, "disagree": 0}, "mean_difference": 1.06, "mean_absolute_difference_as_percent_of_the_mean_size": 8.5, "mean_absolute_difference_in_changes_between_members_as_percent_of_their_mean_size": 15.6}, "LDA against r²SCAN+rVV10": {"on_each_member's_sign": {"agree": 4, "disagree": 0}, "on_each_pair's_order": {"agree": 6, "disagree": 0}, "mean_difference": 0.76, "mean_absolute_difference_as_percent_of_the_mean_size": 6.1, "mean_absolute_difference_in_changes_between_members_as_percent_of_their_mean_size": 22.7}, "HSE06 against r²SCAN+rVV10": {"on_each_member's_sign": {"agree": 4, "disagree": 0}, "on_each_pair's_order": {"agree": 6, "disagree": 0}, "mean_difference": -0.223, "mean_absolute_difference_as_percent_of_the_mean_size": 1.8, "mean_absolute_difference_in_changes_between_members_as_percent_of_their_mean_size": 5.8}}}, {"quantity": "the wurtzite phase's e33, in C/m²", "methods_and_checks": [{"for": ["AlN", "Al0.75Sc0.25N", "Al0.67Sc0.33N"], "about": "DFT, for one domain at 0 K, from structures that the learned potential PET-MAD proposed. Each functional has its own relaxations. Against measurements, the constants e of stress-free cells in r²SCAN+rVV10 had errors of −13 to +24% (14 values) in AlN and its alloys."}, {"for": ["GaN"], "about": "DFT, for one domain at 0 K, from structures that the learned potential PET-MAD proposed. Each functional has its own relaxations. This quantity wasn't checked against measurements in GaN."}], "members": [{"member": "AlN", "r²SCAN+rVV10": 1.54, "r²SCAN": 1.5, "PBEsol": 1.6, "LDA": 1.66, "HSE06": 1.54}, {"member": "GaN", "r²SCAN+rVV10": 0.71, "r²SCAN": 0.64, "PBEsol": 0.69, "LDA": 0.75, "HSE06": 0.69}, {"member": "Al0.75Sc0.25N", "r²SCAN+rVV10": 2.19, "r²SCAN": 2.12, "PBEsol": 2.36, "LDA": 2.48, "HSE06": 2.2}, {"member": "Al0.67Sc0.33N", "r²SCAN+rVV10": 1.87, "r²SCAN": 1.79, "PBEsol": 1.98, "LDA": 2.09, "HSE06": 1.85}], "agreement": {"margin": 0.015, "all methods": {"on_each_member's_sign": {"agree": 4, "disagree": 0}, "on_each_pair's_order": {"agree": 6, "disagree": 0}}, "r²SCAN against r²SCAN+rVV10": {"on_each_member's_sign": {"agree": 4, "disagree": 0}, "on_each_pair's_order": {"agree": 6, "disagree": 0}, "mean_difference": -0.065, "mean_absolute_difference_as_percent_of_the_mean_size": 4.1, "mean_absolute_difference_in_changes_between_members_as_percent_of_their_mean_size": 2.5}, "PBEsol against r²SCAN+rVV10": {"on_each_member's_sign": {"agree": 4, "disagree": 0}, "on_each_pair's_order": {"agree": 6, "disagree": 0}, "mean_difference": 0.08, "mean_absolute_difference_as_percent_of_the_mean_size": 5.7, "mean_absolute_difference_in_changes_between_members_as_percent_of_their_mean_size": 13.0}, "LDA against r²SCAN+rVV10": {"on_each_member's_sign": {"agree": 4, "disagree": 0}, "on_each_pair's_order": {"agree": 6, "disagree": 0}, "mean_difference": 0.167, "mean_absolute_difference_as_percent_of_the_mean_size": 10.6, "mean_absolute_difference_in_changes_between_members_as_percent_of_their_mean_size": 17.8}, "HSE06 against r²SCAN+rVV10": {"on_each_member's_sign": {"agree": 4, "disagree": 0}, "on_each_pair's_order": {"agree": 6, "disagree": 0}, "mean_difference": -0.0075, "mean_absolute_difference_as_percent_of_the_mean_size": 0.8, "mean_absolute_difference_in_changes_between_members_as_percent_of_their_mean_size": 2.3}}}, {"quantity": "the wurtzite phase's d33 with its plane clamped, in pm/V", "methods_and_checks": [{"for": ["AlN", "Al0.75Sc0.25N", "Al0.67Sc0.33N"], "about": "DFT, for one domain at 0 K, from structures that the learned potential PET-MAD proposed. Each functional has its own relaxations. Against measurements, the constants d of stress-free cells in r²SCAN+rVV10 had errors of −22 to +28% (9 values) in AlN and its alloys."}, {"for": ["GaN"], "about": "DFT, for one domain at 0 K, from structures that the learned potential PET-MAD proposed. Each functional has its own relaxations. This quantity wasn't checked against measurements in GaN."}], "members": [{"member": "AlN", "r²SCAN+rVV10": 4.27, "r²SCAN": 4.18, "PBEsol": 4.8, "LDA": 4.76, "HSE06": 4.3}, {"member": "GaN", "r²SCAN+rVV10": 1.9, "r²SCAN": 1.74, "PBEsol": 1.95, "LDA": 1.97, "HSE06": 1.84}, {"member": "Al0.75Sc0.25N", "r²SCAN+rVV10": 8.81, "r²SCAN": 8.53, "PBEsol": 10.57, "LDA": 10.71, "HSE06": 8.96}, {"member": "Al0.67Sc0.33N", "r²SCAN+rVV10": 7.8, "r²SCAN": 7.45, "PBEsol": 9.1, "LDA": 9.3, "HSE06": 7.72}], "agreement": {"margin": 0.05, "all methods": {"on_each_member's_sign": {"agree": 4, "disagree": 0}, "on_each_pair's_order": {"agree": 6, "disagree": 0}}, "r²SCAN against r²SCAN+rVV10": {"on_each_member's_sign": {"agree": 4, "disagree": 0}, "on_each_pair's_order": {"agree": 6, "disagree": 0}, "mean_difference": -0.22, "mean_absolute_difference_as_percent_of_the_mean_size": 3.9, "mean_absolute_difference_in_changes_between_members_as_percent_of_their_mean_size": 3.7}, "PBEsol against r²SCAN+rVV10": {"on_each_member's_sign": {"agree": 4, "disagree": 0}, "on_each_pair's_order": {"agree": 6, "disagree": 0}, "mean_difference": 0.91, "mean_absolute_difference_as_percent_of_the_mean_size": 16.0, "mean_absolute_difference_in_changes_between_members_as_percent_of_their_mean_size": 24.3}, "LDA against r²SCAN+rVV10": {"on_each_member's_sign": {"agree": 4, "disagree": 0}, "on_each_pair's_order": {"agree": 6, "disagree": 0}, "mean_difference": 0.99, "mean_absolute_difference_as_percent_of_the_mean_size": 17.4, "mean_absolute_difference_in_changes_between_members_as_percent_of_their_mean_size": 26.8}, "HSE06 against r²SCAN+rVV10": {"on_each_member's_sign": {"agree": 4, "disagree": 0}, "on_each_pair's_order": {"agree": 6, "disagree": 0}, "mean_difference": 0.01, "mean_absolute_difference_as_percent_of_the_mean_size": 1.4, "mean_absolute_difference_in_changes_between_members_as_percent_of_their_mean_size": 3.2}}}, {"quantity": "the wurtzite phase's thickness coupling kt², in %", "methods_and_checks": [{"for": ["AlN", "Al0.75Sc0.25N", "Al0.67Sc0.33N"], "about": "DFT, for one domain at 0 K, from structures that the learned potential PET-MAD proposed. Each functional has its own relaxations. Against measurements, the coupling of stress-free cells in r²SCAN+rVV10 had errors of −4 to +94% (7 values) in AlN and its alloys."}, {"for": ["GaN"], "about": "DFT, for one domain at 0 K, from structures that the learned potential PET-MAD proposed. Each functional has its own relaxations. This quantity wasn't checked against measurements in GaN."}], "members": [{"member": "AlN", "r²SCAN+rVV10": 6.5, "r²SCAN": 6.2, "PBEsol": 7.0, "LDA": 7.4, "HSE06": 6.6}, {"member": "GaN", "r²SCAN+rVV10": 1.3, "r²SCAN": 1.1, "PBEsol": 1.2, "LDA": 1.4, "HSE06": 1.3}, {"member": "Al0.75Sc0.25N", "r²SCAN+rVV10": 13.4, "r²SCAN": 12.6, "PBEsol": 15.4, "LDA": 16.4, "HSE06": 13.9}, {"member": "Al0.67Sc0.33N", "r²SCAN+rVV10": 10.6, "r²SCAN": 9.7, "PBEsol": 11.9, "LDA": 12.9, "HSE06": 10.6}], "agreement": {"margin": 0.15, "all methods": {"on_each_member's_sign": {"agree": 4, "disagree": 0}, "on_each_pair's_order": {"agree": 6, "disagree": 0}}, "r²SCAN against r²SCAN+rVV10": {"on_each_member's_sign": {"agree": 4, "disagree": 0}, "on_each_pair's_order": {"agree": 6, "disagree": 0}, "mean_difference": -0.55, "mean_absolute_difference_as_percent_of_the_mean_size": 6.9, "mean_absolute_difference_in_changes_between_members_as_percent_of_their_mean_size": 6.4}, "PBEsol against r²SCAN+rVV10": {"on_each_member's_sign": {"agree": 4, "disagree": 0}, "on_each_pair's_order": {"agree": 6, "disagree": 0}, "mean_difference": 0.925, "mean_absolute_difference_as_percent_of_the_mean_size": 12.3, "mean_absolute_difference_in_changes_between_members_as_percent_of_their_mean_size": 17.6}, "LDA against r²SCAN+rVV10": {"on_each_member's_sign": {"agree": 4, "disagree": 0}, "on_each_pair's_order": {"agree": 6, "disagree": 0}, "mean_difference": 1.57, "mean_absolute_difference_as_percent_of_the_mean_size": 19.8, "mean_absolute_difference_in_changes_between_members_as_percent_of_their_mean_size": 25.0}, "HSE06 against r²SCAN+rVV10": {"on_each_member's_sign": {"agree": 4, "disagree": 0}, "on_each_pair's_order": {"agree": 6, "disagree": 0}, "mean_difference": 0.15, "mean_absolute_difference_as_percent_of_the_mean_size": 1.9, "mean_absolute_difference_in_changes_between_members_as_percent_of_their_mean_size": 4.0}}}, {"quantity": "the wurtzite phase's C33, in GPa", "methods_and_checks": [{"for": ["AlN", "Al0.75Sc0.25N", "Al0.67Sc0.33N"], "about": "DFT, for one domain at 0 K, from structures that the learned potential PET-MAD proposed. Each functional has its own relaxations. Against measurements, the stiffness of stress-free cells in r²SCAN+rVV10 had errors of −16 to +14% (19 values) in AlN and its alloys."}, {"for": ["GaN"], "about": "DFT, for one domain at 0 K, from structures that the learned potential PET-MAD proposed. Each functional has its own relaxations. Against measurements, the stiffness of stress-free cells in r²SCAN+rVV10 had errors of −2 to +5% (5 values) in GaN."}], "members": [{"member": "AlN", "r²SCAN+rVV10": 359.0, "r²SCAN": 358.0, "PBEsol": 333.0, "LDA": 349.0, "HSE06": 358.0}, {"member": "GaN", "r²SCAN+rVV10": 375.0, "r²SCAN": 370.0, "PBEsol": 353.0, "LDA": 378.0, "HSE06": 373.0}, {"member": "Al0.75Sc0.25N", "r²SCAN+rVV10": 248.0, "r²SCAN": 249.0, "PBEsol": 223.0, "LDA": 231.0, "HSE06": 246.0}, {"member": "Al0.67Sc0.33N", "r²SCAN+rVV10": 239.0, "r²SCAN": 241.0, "PBEsol": 218.0, "LDA": 225.0, "HSE06": 240.0}], "agreement": {"margin": 1.5, "all methods": {"on_each_member's_sign": {"agree": 4, "disagree": 0}, "on_each_pair's_order": {"agree": 6, "disagree": 0}}, "r²SCAN against r²SCAN+rVV10": {"on_each_member's_sign": {"agree": 4, "disagree": 0}, "on_each_pair's_order": {"agree": 6, "disagree": 0}, "mean_difference": -0.75, "mean_absolute_difference_as_percent_of_the_mean_size": 0.7, "mean_absolute_difference_in_changes_between_members_as_percent_of_their_mean_size": 4.4}, "PBEsol against r²SCAN+rVV10": {"on_each_member's_sign": {"agree": 4, "disagree": 0}, "on_each_pair's_order": {"agree": 6, "disagree": 0}, "mean_difference": -23.5, "mean_absolute_difference_as_percent_of_the_mean_size": 7.7, "mean_absolute_difference_in_changes_between_members_as_percent_of_their_mean_size": 3.5}, "LDA against r²SCAN+rVV10": {"on_each_member's_sign": {"agree": 4, "disagree": 0}, "on_each_pair's_order": {"agree": 6, "disagree": 0}, "mean_difference": -9.5, "mean_absolute_difference_as_percent_of_the_mean_size": 3.6, "mean_absolute_difference_in_changes_between_members_as_percent_of_their_mean_size": 12.3}, "HSE06 against r²SCAN+rVV10": {"on_each_member's_sign": {"agree": 4, "disagree": 0}, "on_each_pair's_order": {"agree": 6, "disagree": 0}, "mean_difference": -1.0, "mean_absolute_difference_as_percent_of_the_mean_size": 0.5, "mean_absolute_difference_in_changes_between_members_as_percent_of_their_mean_size": 1.9}}}]}